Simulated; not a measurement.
{"formula": "K2CaUTe4", "space_group": "P2/m", "property": "refractive index and optical absorption", "method": {"name": "r²SCAN+rVV10 by independent particles, moved to HSE06's gap, without excitons, local fields, phonons or spin–orbit coupling", "program": "dft", "known_error": "We have no test on magnets, and in our tests on 54 other crystals with direct gaps over 1.2 eV, it missed the refractive index measured below the gap by 3% on average."}, "notes": ["Spin–orbit coupling, which is left out, splits a partly filled f shell, and may change the gap and this spectrum markedly.", "The onsets share the error of HSE06's gap. We have no test on such magnets, and in our tests on four magnetic dioxides of actinides HSE06 missed the measured gap by 0.3 eV on average.", "The remaining notes are on the crystal's structure and ground state.", "A partly filled 5f shell has several states in r²SCAN, and a calculation can end in one that is up to 0.1 eV per atom above the lowest, with another gap and another ranking of the magnetic orders.", "The ground state's moments on uranium are the spins alone, without the orbital moments that spin–orbit coupling brings. The real moments on uranium, and their order, may be quite different, or they may vanish.", "With moments on an open 5f shell, the gap in r²SCAN+rVV10 was typically one to two thirds of HSE06's in our tests, both without spin–orbit coupling, which may narrow them.", "r²SCAN+rVV10 can choose the wrong magnetic order, or give one to a crystal that really has none."], "caution": "Some of these results are doubtful; see the notes after them.", "values": {"refractive_index_at_long_wavelengths": 2.35, "electronic_permittivity": 5.53, "refractive_index_at_589_nm": 2.59, "refractive_index_at_589_nm_by_polarisation": {"at 31° from c": 2.39, "along b": 2.64, "at 13° from a": 2.72}, "birefringence_at_long_wavelengths": 0.181, "birefringence_at_589_nm": 0.326, "abbe_number": null, "onset_of_direct_absorption_at_1_per_μm_eV": 2.18, "onset_above_band_gap_eV": 0.44, "onset_of_direct_absorption_at_10_per_μm_eV": 2.66, "direct_absorption_at_589_nm_per_μm": 0.41, "efficiency_of_an_ideal_solar_cell_0.5_μm_thick_by_direct_absorption_percent": 14.6}, "structure": {"cell": {"a": 7.811, "b": 4.585, "c": 8.465, "beta": 107.98}, "sites": [["K", "1a", 0, 0, 0], ["K", "1e", 0.5, 0.5, 0], ["Ca", "1f", 0, 0.5, 0.5], ["U", "1g", 0.5, 0, 0.5], ["Te", "2m", 0.2503, 0, 0.7122], ["Te", "2n", 0.2696, 0.5, 0.2869]], "relaxed_in": "r²SCAN+rVV10", "starting_structure": "a calculated one from the Alexandria database"}, "ground_state": {"method": "r²SCAN+rVV10", "program": "dft", "energy_above_hull_meV_per_atom": 0, "magnetic_order": "antiferromagnetic"}, "notes_on_the_results": {"notes": ["Every transition is moved up by 1.18 eV, which makes the least direct gap 1.87 eV, as in HSE06. The band gap in HSE06 is 1.74 eV, and without phonons nothing is absorbed between the two.", "The transition across r²SCAN+rVV10's least direct gap is forbidden or nearly so: its Kane energy 2|p|²/m is under 0.01 eV. The first transition at that point whose mean Kane energy is 1 eV or more lies 2.30 eV higher.", "Direct absorption that is under 1 per μm, but can still matter in a thick piece, begins at the least direct gap of 1.87 eV.", "Some polarisation reaches 1 per μm at 2.07 eV, and each has done so by 2.20 eV. But they don't all reach it at once until 2.58 eV.", "Up to 9 eV, the mean ε₂, smoothed by 0.1 eV, has peaks of 3.4 at 3.1 eV, 5.7 at 4.8 eV and 7.9 at 6.9 eV.", "Light of 589 nm lies above the direct gap, so the index there is the real part of a complex one, which we haven't tested and which can change fast with the wavelength. The mean index rises by 0.3040 from 656 to 486 nm, for an Abbe number of 5.2, which doesn't count, since the crystal absorbs at or near those wavelengths.", "Sunlight (AM1.5G) offers 21.4 mA/cm² above the band gap of 1.74 eV, of which a film 500 nm thick on a mirror, with no reflection at its front, absorbs 11.2 by direct transitions. With only the radiative loss of a perfect absorber with that gap, a film's efficiency would be 14.6%. That is as uncertain as the absorption near the edge.", "The shift exceeds the gap that it corrects, so the strength of the absorption near the edge is uncertain. Where that absorption is strong, the index is uncertain too, even at long wavelengths. In a magnet one shift for all transitions is crude, and those within an ion's own shell, which colour many such crystals, are missing. With uranium, spin–orbit coupling could lower the edge by anything from almost nothing to about 1.2 eV, and no value from this spectrum is corrected for that. If p, d or f levels of uranium and Te form a band edge, spin–orbit coupling mixes them, which can brighten a weak or forbidden transition, though not one that parity forbids, and can shrink the spread between polarisations. r²SCAN+rVV10 misplaces the f levels of uranium, so the transitions from or to them are unreliable."]}, "run_times": {"this_property": ["HSE06 single point with band energies (16 atoms, 16 k-points, bands at 5 k-points, spin-polarised): 21 min on 16 vCPUs (Intel Xeon).", "HSE06 single point with band energies (16 atoms, 16 k-points, bands at 5 k-points, spin-polarised): 52 min on 32 vCPUs (Intel Xeon).", "PBEsol+U single point, 3 runs (16 atoms, 6 k-points, spin-polarised): 20 s to 3.5 min each on 4 vCPUs (Intel Xeon), summing to 5.1 min.", "PBEsol+U search for the lowest filling of the orbitals (16 atoms, 6 k-points, spin-polarised, light settings): 14 min on 4 vCPUs (Intel Xeon).", "r²SCAN+rVV10 single point with independent-particle optics, 2 runs (16 atoms, 160 k-points, spin-polarised): 8.7 min (1 k-point for the optics, 62 empty bands) and 66 min (132 empty bands, k·p interpolation between the k-points) on 16 vCPUs (Intel Xeon).", "Together these used 55 vCPU-hours."]}}